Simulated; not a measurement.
{"formula": "TaFeAs", "space_group": "F-43m", "property": "spin–orbit splittings at the band edges", "method": {"name": "r²SCAN with spin–orbit coupling", "program": "dft", "known_error": "In our tests on 11 semiconductors with no atom heavier than tellurium, r²SCAN's split-off energies were typically 5% under the measured ones (in Carrier and Wei, arXiv:cond-mat/0403409), while its gaps are usually too narrow, and its spin splittings have had only one test against measurement (Sakano et al., arXiv:1205.3005)."}, "notes": ["The bands, and so the gap, were made self-consistent with spin–orbit coupling, with no atom moved.", "The remaining notes are on the crystal's structure and ground state.", "r²SCAN puts the magnetic metals Cr, Fe and Co too low in energy beside many of their compounds, so one that has been made can seem unstable, most of all where that element is among its competing phases.", "The gap in r²SCAN is typically 20 to 30% too narrow, by our tests."], "values": {"r²SCAN_gap_without_the_coupling_eV": 1.16, "r²SCAN_gap_with_the_coupling_eV": 1.13, "valence_top_at": "L", "conduction_bottom_at": "X", "valence_spin_splitting_meV": 0, "valence_spin_splitting_coefficient_α_eV_Å": 0.13, "conduction_spin_splitting_meV": 0, "conduction_spin_splitting_coefficient_α_eV_Å": "under 0.05"}, "structure": {"cell": {"a": 5.658}, "sites": [["Ta", "4a", 0, 0, 0], ["Fe", "4c", 0.25, 0.25, 0.25], ["As", "4b", 0.5, 0.5, 0.5]], "relaxed_in": "r²SCAN", "starting_structure": "a calculated one from the Alexandria database"}, "ground_state": {"method": "r²SCAN", "program": "dft", "energy_above_hull_meV_per_atom": 53, "magnetic_order": "none"}, "notes_on_the_results": {"notes": ["Without the coupling, neither edge is a threefold level that lies clear of the other bands, so no split-off energy is given.", "Spins at the valence edge: the band's two branches lie within 1 meV of each other. Near L they part by 2αk, with a linear coefficient α of 0.13 eV Å along [1 1 1] and next to nothing across it. The two branches carry next to no spin.", "Spins at the conduction edge: the band's two branches lie within 1 meV of each other. Near X they have no splitting that is linear in k, or one with a coefficient under 0.05 eV Å. The fit gives about 0.025, which is too small to be resolved here."]}, "run_times": {"this_property": ["r²SCAN+SOC single point with band energies (3 atoms, 6×6×6 k-mesh, with a search for the band edges over many further k-points): 9 s on 4 vCPUs (AMD EPYC)."]}}